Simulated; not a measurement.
{"formula": "Sr2Zn4SnGe3", "space_group": "P-4m2", "property": "orbital make-up of the electronic states", "method": {"name": "r²SCAN, with Löwdin's projections of the states", "program": "our DFT code", "known_error": "In our tests on 61 crystals, our DFT code and VASP agreed within 0.05 eV on a centre and 1 point on a share nine times in ten, but another choice of orbitals often changes a share by 10 to 60% of itself, and typically moves a centre by 0.1 eV, or by 0.3 for an early metal's d and 0.7 for a metal's p."}, "notes": ["Our DFT code projects the states on free atoms' orbitals, made orthogonal by Löwdin's method, and our own script averages over energy, so counts and shares are approximate.", "A shell's centre is the mean energy of the middle 80% of its filled states, over all its element's atoms, and its marks are the means around their 10% and 90% points. Its count includes its share of the bonds, so a formally empty shell has one too.", "In our tests against measurement (in arXiv:1505.05245 and arXiv:2007.11150), r²SCAN put the d states of Zn and Cd 1.6 to 3.2 eV too high.", "Energies are from the Fermi level, and states are counted down to −17 eV. A shell may have gaps between its marks, so its centre is a mean and needn't be a level. Weight in a distant band can pull a mark far out, and the centre too.", "Densities of states are of both spins, and are converged to about 5%, except beside narrow peaks and in dips. Those at the Fermi level are averaged over about 0.1 eV, so beside a steep edge they take in its tail.", "The rest of the states lies in shells that aren't named, such as most elements' outer s, or in no orbital, as between the atoms. Most metals' empty p shells aren't projected on, so their neighbours' counts and shares take in part of that weight.", "The empty d shell of Sr is projected on for the shares, and not for the counts.", "The d shell of Sr is wide enough to take in part of the neighbours' states, so its weight at the Fermi level can be too high.", "These states are calculated without spin–orbit coupling, which would split Sn 5p."], "structure": {"cell": {"a": 4.43, "c": 10.789}, "sites": [["Sr", "2g", 0, 0.5, 0.2384], ["Zn", "1a", 0, 0, 0], ["Zn", "1b", 0.5, 0.5, 0], ["Zn", "2g", 0, 0.5, 0.6435], ["Sn", "1c", 0.5, 0.5, 0.5], ["Ge", "1d", 0, 0, 0.5], ["Ge", "2g", 0, 0.5, 0.8715]], "relaxed_in": "r²SCAN", "starting_structure": "a calculated one from the Alexandria database"}, "values": {"filled_shells": {"Zn 3d": {"electrons_per_atom": 10.0, "centre_eV": -7.88, "lower_mark_eV": -8.1, "upper_mark_eV": -7.5}, "Sn 5s": {"electrons_per_atom": 1.7, "centre_eV": -7.59, "lower_mark_eV": -10.7, "upper_mark_eV": -2.7}, "Sn 5p": {"electrons_per_atom": 3.4, "centre_eV": -3.29, "lower_mark_eV": -8.1, "upper_mark_eV": -0.9}, "Ge 4s": {"electrons_per_atom": 1.7, "centre_eV": -8.72, "lower_mark_eV": -10.6, "upper_mark_eV": -3.8}, "Ge 4p": {"electrons_per_atom": 3.9, "centre_eV": -2.92, "lower_mark_eV": -6.4, "upper_mark_eV": -0.9}}, "states_at_the_fermi_level_per_eV_per_atom": 0.16, "mean_states_per_eV_per_atom_in_ranges_from_the_fermi_level": {"−1.5 to 0 eV": 0.28, "−0.3 to 0 eV": 0.13, "0 to 0.3 eV": 0.17, "0 to 1.5 eV": 0.29}, "shares_at_the_fermi_level_percent": {"Ge 4p": 49, "Sn 5p": 16, "Sr 4d": 13, "Ge 4s": 4, "Sn 5s": 3, "Zn 3d": 2, "the rest": 14}, "states_at_the_fermi_level_per_eV_per_atom_of_its_element": {"Sr 4d": 0.1, "Zn 3d": 0.008, "Sn 5s": 0.047, "Sn 5p": 0.26, "Ge 4s": 0.023, "Ge 4p": 0.26}}, "ground_state": {"method": "r²SCAN", "program": "our DFT code", "energy_above_hull_meV_per_atom": 4, "magnetic_order": "none"}, "notes_on_the_results": {"notes": ["Within 1.5 eV of the Fermi level the density of states, per eV and atom and averaged over about 0.1 eV, is highest (0.58) at +1.45 eV. Within 1.5 eV of the Fermi level it is lowest (0.11) at +0.65 eV."]}, "run_times": {"this_property": ["Our DFT code, r²SCAN single point with density of states, 2 runs (10 atoms, 256 k-points, 1,350-point k-mesh for the density of states): 32 to 34 s each on 16 vCPUs (AMD EPYC).", "Of these, the runs added for the analysis of the shells (methods run: r²SCAN) used 8.5 vCPU-minutes.", "Of these, the runs added for the analysis of the Fermi level (methods run: r²SCAN) used 9.1 vCPU-minutes.", "A calculation may also rest on runs that weren't added for it."]}}